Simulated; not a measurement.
{"formula": "CuMg6ZnO8", "space_group": "P4/mmm", "property": "surface energy and work function", "of": {"face": "(1 0 0)", "terminations": ["CuMg2ZnO4, with Mg4O4 at 2.11 Å beneath it as cut", "Mg4O4, with CuMg2ZnO4 at 2.11 Å beneath it as cut"]}, "method": {"name": "r²SCAN on a slab", "program": "dft", "known_error": "In our r²SCAN tests on four faces of Fe and Ni, work functions were 0.25 to 1.0 eV too low, and Fe's mean surface energy matched measurement; other magnets' are untested."}, "notes": ["The slab was started in the crystal's magnetic order, and no other was tried at the face.", "The surface stress is rough: in our test on one face of a metal, it went from 0.8 to 1.9 N/m with the mesh and the thickness.", "The moments are sizes, for each element's outermost atoms, however deep those lie. Each is within a sphere whose radius is about 0.4 of its atom's shortest bond, so a change in that bond at the face changes the value by that alone.", "The cut breaks 16.9 Mg–O (2.11 Å), 2.8 Cu–O (2.11 Å) and 2.8 Zn–O (2.11 Å) bonds per nm², for the two new faces together.", "The slab's two sides differ, so its energy and stress are their means, and any pair of numbers is in the order of the terminations.", "The slab is bare and stoichiometric. A learned potential (PET-OMat) chose its cut and starting positions, from which r²SCAN relaxed it, with its middle held. A reconstruction may have been missed, and no other thickness was tried.", "The remaining notes are on the crystal's structure and ground state.", "Without a U, r²SCAN can turn an insulating oxide or halide with moments into a metal.", "r²SCAN can give a metal moments that are too large, or that the real one lacks, and can choose the wrong order."], "caution": "The crystal's structure or ground state is in some doubt; see the notes after the results.", "values": {"mean_surface_energy_J_per_m2": 0.98, "work_function_eV": [3.99, 3.57], "mean_tensile_surface_stress_averaged_over_directions_N_per_m": 4.1, "outer_atoms_move_out_from_slab_middle_A": [{"Cu": 0.1, "Mg": -0.01, "Zn": -0.01, "O": 0.01}, {"Mg": -0.02, "O": {"least": -0.01, "greatest": 0.16}}], "moment_within_spheres_of_topmost_atoms_μB": [{"Cu": 0.56}, {"Cu": 0.62}], "their_moment_within_spheres_in_the_crystal_μB": [{"Cu": 0.63}, {"Cu": 0.63}]}, "structure": {"cell": {"a": 4.22, "c": 8.397}, "sites": [["Cu", "1a", 0, 0, 0], ["Mg", "1c", 0.5, 0.5, 0], ["Mg", "1d", 0.5, 0.5, 0.5], ["Mg", "4i", 0, 0.5, 0.248], ["Zn", "1b", 0, 0, 0.5], ["O", "2e", 0, 0.5, 0.5], ["O", "2f", 0, 0.5, 0], ["O", "2g", 0, 0, 0.2481], ["O", "2h", 0.5, 0.5, 0.25]], "relaxed_in": "r²SCAN", "starting_structure": "a calculated one from the Materials Project", "slab": {"atoms": 96, "thickness_A": 12.7, "surface_cell": {"a": 4.22, "b": 16.79, "gamma": 90.0}}}, "ground_state": {"method": "r²SCAN", "program": "dft", "energy_above_hull_meV_per_atom": 30, "magnetic_order": "antiferromagnetic", "kind_of_order_is_decided_in_this_method": false}, "notes_on_the_results": {"notes": ["The remaining notes are on the crystal's structure and ground state.", "Learned potentials relaxed some other structures of this formula and put them higher, and DFT didn't calculate them, so one may still be lower.", "The magnetic order is undecided, since the lowest states are too close to rank with confidence.", "The Cu ions lie on a symmetry axis and, by a rough count from the net moment, may have their d level partly filled, and no run started from a Jahn–Teller distortion that alternates from ion to ion. So r²SCAN could have missed a gap that needs such a distortion, or an order of the orbitals or charges.", "The ground state's Fermi level lies about 1.2 eV below a gap of about 1.1 eV, with 2 holes between them for every 32 atoms."]}, "run_times": {"this_property": ["The learned potential PET-OMat, first guess at the structure, which DFT may not use (32 atoms): 15 s on 4 vCPUs (Intel Xeon).", "The learned potential PET-OMat, screening and relaxations of candidate slabs, 4 runs: from 42 s (at most 96 atoms, 4 faces) to 3.0 min (at most 161 atoms, 5 faces) on 16 vCPUs (Intel Xeon), summing to 5.6 min.", "r²SCAN relaxation in a fixed cell, 5 runs (spin-polarised, cell with vacuum): from 50 s (32 atoms, 81 k-points, 4 steps) to 6.8 min (96 atoms, 18 k-points, 5 steps) on 16 vCPUs (Intel Xeon), summing to 15 min.", "r²SCAN single point, 8 runs (spin-polarised): from 41 s (32 atoms, 676 k-points) to 4.7 min (96 atoms, 39 k-points, cell with vacuum) on 16 vCPUs, summing to 17 min.", "Together these used 10 vCPU-hours.", "These runs were for 5 cuts of its faces together."]}}